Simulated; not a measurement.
{"conductor": "Mo (bcc)", "grain_boundary": "asymmetric 27.8° boundary (2 -8 7)/(-10 4 1) (Σ13)", "series": ["Asymmetric high-angle grain boundaries in Mo (bcc)", "The asymmetric 27.8° boundary (2 -8 7)/(-10 4 1) (Σ13) in cubic conductors"], "method_of_the_energies": "Plane-wave PAW DFT in our DFT code, at 0 K, without vibrations or spin–orbit coupling. The periodic cell has 221 atoms, and two boundaries about 16 Å apart, which an inversion makes alike. r²SCAN relaxed its atoms (to 0.015 eV/Å, on a coarser mesh, and without the program's test for saddles) and its third vector. The energies are single points on a mesh of 18 k-points in the whole zone, in a single layer along the normal, with a Gaussian smearing of 0.15 eV extrapolated to none, and with the search for lower electronic states on. Those in PBEsol and RPBE are on r²SCAN's structures, scaled evenly to each method's own bulk volume. The plane waves fade out smoothly around 450 eV in r²SCAN, 450 eV in PBEsol and 450 eV in RPBE. The boundary's energy is the excess over the perfect crystal, on the same k-points in the plane, so that much of their error cancels.", "method_of_the_resistance": "Landauer transmission at zero bias between two semi-infinite perfect crystals, from plane-wave PAW DFT in our DFT code, in r²SCAN, PBEsol and LAK (the meta-GGA of Lebeda, Aschebrock and Kümmel), all on one structure. The junction's potential comes from a slab of 317 atoms, with about 15 Å or more of each crystal, k-points that span 38 Å or more, a Gaussian smearing of 0.1 eV and no search for lower electronic states. Each crystal's potential comes from a bulk run of its own. The plane waves fade out smoothly around 450 eV in r²SCAN, 300 eV in PBEsol and 570 eV in LAK. The conductance per area, G, is averaged over the electrons' energies at 300 K, with the atoms at rest, and is summed over 42 inequivalent k-points in r²SCAN, on a fixed mesh of 10×8. With G₁ and G₂ the perfect crystals' ballistic conductances, the specific resistance is 1/G − (1/G₁ + 1/G₂)/2, a formula that takes the arriving electrons' directions to be randomised. 1 fΩ m² is 10⁻¹⁵ Ω m². The junction is one boundary of the periodic cell, cut midway to the next on each side, and not relaxed again. The program's second, refined self-consistent run was left out.", "structure_found_by": "Learned potentials only proposed the structures. 2 independent searches, and one more from their best, made 3,133 trials on the learned NEP89 and PET-MAD-XS, many with annealing, that varied the grains' slide and the boundary's number of atoms. The learned PET-MAD ranked the best. r²SCAN relaxed 5 candidates, and this is the lowest that ended soundly, as the relaxation's mesh ranked them. No larger repeat was tried, and the search kept the boundary to a layer about 10 Å thick.", "tests": "These tests began from our usual meshes, which have a single layer of k-points along the normal. We tested one randomly drawn high-angle boundary in each of nine conductors, in r²SCAN. Grains about 1.7 times as thick changed the energy by at most 3%. Outside MoSi2, they changed the resistance by 4% in Cu and by under 2% in the rest. In six, 18 Å of each crystal in place of 11, and a finer sum over k-points, each changed the resistance by under 1%. MoSi2's changed by 7% with a longer slab and by 2% with a finer sum. Searches twice as long, from other seeds, changed the energy by at most 1.9% for eight boundaries in elemental metals and eight in compounds, but two of their resistances by 5 and 9%. For one boundary each in CoAl, RhAl, IrAl, NiSi and NiSi2, 22 Å of each crystal in place of 15 changed the resistance by at most 0.4%, though a crystal's potential had strayed by up to 0.5 eV. On 15 ordered grain boundaries in 11 conductors, 25 Å of each crystal in the slab changed the resistance by at most 0.5%. As a second code, SIESTA with TBtrans repeated 21 of our smaller general boundaries and faults in PBEsol, on the same structures and by the same formula. Of those, 9 had guests, and all were drawn at random. Our DFT code's whole resistance differed from SIESTA's by a median 0.9%, and by at most 19%.", "lab_check": "This method missed its lab check. As a share of what measured polycrystals show for each boundary crossed, which is itself uncertain by up to twofold, the median resistance of three to five clean general boundaries was about 110% in Al, 30% in Cu and 30% in Ni. Against less certain measurements it was about 110% in Ag, 50% in Au and 90% in Mo. In Zn the search gave too few boundaries to compare. Earlier studies by this method missed too, as real boundaries in bulk metals resisted more than the calculated ones. These energies haven't been compared with measurements.", "geometry": {"chosen": "At random, from the boundaries with unlike planes on the two sides that fit a small periodic cell, are turned by over 15° and lie over 10° from a symmetric one, leaving out those near Σ3 to Σ11. It stands for a general boundary, but isn't a draw from a real film's.", "lower grain": {"plane": "(2 -8 7)", "along_x": "[-1 -2 -2]"}, "upper grain": {"plane": "(-10 4 1)", "along_x": "[-1 -2 -2]"}, "disorientation_deg": 27.8, "that_smallest_equivalent_rotation's_axis_from_the_boundary's_normal_deg": 46, "sigma": 13, "largest_strain_of_either_grain_in_the_plane_percent": 0.0, "r²SCAN_lattice_constants_A": [3.151, 3.151, 3.151]}, "energy_J_m2": {"r²SCAN": 2.17, "PBEsol": 2.1, "RPBE": 1.94}, "resistance": {"r²SCAN": {"specific_resistance_fOhm_m2": 0.951, "conductance_per_fOhm_m2": 0.5588, "perfect_crystal's_ballistic_conductance_per_fOhm_m2": {"lower grain": 1.17, "upper grain": 1.21}, "percent_of_channels_reflected": {"lower grain": 52.3, "upper grain": 53.9}, "percent_that_must_reflect_for_want_of_a_channel_at_the_same_wavevector_of_this_cell": {"lower grain": 4.0, "upper grain": 7.0}, "change_in_the_resistance_on_every_other_k_point_percent": 0.8}, "PBEsol": {"specific_resistance_fOhm_m2": 0.908, "conductance_per_fOhm_m2": 0.5817, "perfect_crystal's_ballistic_conductance_per_fOhm_m2": {"lower grain": 1.22, "upper grain": 1.25}, "percent_of_channels_reflected": {"lower grain": 52.1, "upper grain": 53.5}, "percent_that_must_reflect_for_want_of_a_channel_at_the_same_wavevector_of_this_cell": {"lower grain": 4.0, "upper grain": 7.0}, "change_in_the_resistance_on_every_other_k_point_percent": 0.2}, "LAK": {"specific_resistance_fOhm_m2": 1.0, "conductance_per_fOhm_m2": 0.5351, "perfect_crystal's_ballistic_conductance_per_fOhm_m2": {"lower grain": 1.13, "upper grain": 1.17}, "percent_of_channels_reflected": {"lower grain": 52.6, "upper grain": 54.4}, "percent_that_must_reflect_for_want_of_a_channel_at_the_same_wavevector_of_this_cell": {"lower grain": 4.0, "upper grain": 7.0}, "change_in_the_resistance_on_every_other_k_point_percent": 0.7}}, "its_range_across_methods_as_percent_of_their_mean": 9.7, "resistivity_that_one_such_boundary_across_a_line_every_10_nm_would_add_uOhm_cm": {"r²SCAN": 9.51, "PBEsol": 9.08, "LAK": 10.0}, "resistance_over_that_of_a_wall_that_scatters_every_electron_at_random": {"r²SCAN": 1.1, "PBEsol": 1.1, "LAK": 1.2}, "copper_by_the_same_methods": {"of": "the same boundary", "specific_resistance_fOhm_m2": {"r²SCAN": 0.178, "PBEsol": 0.178, "LAK": 0.182}, "this_one's_over_that": {"r²SCAN": 5.3, "PBEsol": 5.1, "LAK": 5.5}}, "another_form_of_this_boundary": {"about": "In r²SCAN, the next form, as the relaxation's mesh ranked them.", "energy_J_m2": 2.21, "specific_resistance_fOhm_m2": 0.923}, "the_boundary": {"about": "In r²SCAN, against the perfect crystal with as many atoms. An atom is disturbed if its dozen or so nearest neighbours lie, as a root mean square, over 0.27 Å from their places on either side.", "repeat's_area_A2": 107.4, "excess_volume_A3_per_A2": 0.21, "disturbed_atoms_per_nm2": 35.4, "thickness_of_their_layer_A": 5.6, "change_in_pairs_within_3.8_A_per_nm2": {"Mo–Mo": -7.4}, "shortest_distances_A": {"Mo–Mo": {"here": 2.43, "in_the_bulk": 2.73}}, "roomiest_hole's_distance_to_its_atoms_A": {"here": 2.12, "in_the_bulk": 1.76}}, "structure": {"repeat_in_the_plane_A": [[9.4523, 0.0, 0.0], [3.1508, 11.3603, 0.0]], "lower_crystal": {"fills_the_heights_below_A": -0.073, "vectors_A": [[-9.4523, 0.0, 0.0], [-3.1508, -11.3603, 0.0], [-2.6256, 0.7282, 0.1456]], "atoms_A": [["Mo", 4.726, 0.0, 0.0]]}, "atoms_between_A": [["Mo", 4.726, 0.0, 0.0], ["Mo", 2.099, 0.729, 0.138], ["Mo", 8.922, 1.456, 0.282], ["Mo", 6.301, 2.188, 0.43], ["Mo", 3.677, 2.917, 0.574], ["Mo", 1.041, 3.639, 0.713], ["Mo", 7.87, 4.371, 0.87], ["Mo", 5.256, 5.102, 1.022], ["Mo", 2.64, 5.829, 1.172], ["Mo", 9.458, 6.553, 1.305], ["Mo", 6.828, 7.275, 1.47], ["Mo", 4.213, 8.01, 1.623], ["Mo", 11.042, 8.737, 1.761], ["Mo", 8.403, 9.467, 1.899], ["Mo", 5.767, 10.181, 2.04], ["Mo", 3.141, 10.923, 2.183], ["Mo", 6.819, 0.292, 2.329], ["Mo", 4.191, 1.019, 2.465], ["Mo", 1.564, 1.742, 2.592], ["Mo", 8.37, 2.476, 2.755], ["Mo", 5.769, 3.209, 2.904], ["Mo", 3.159, 3.946, 3.043], ["Mo", 9.982, 4.663, 3.168], ["Mo", 7.333, 5.39, 3.373], ["Mo", 4.758, 6.134, 3.535], ["Mo", 2.154, 6.862, 3.674], ["Mo", 8.946, 7.57, 3.748], ["Mo", 6.293, 8.275, 3.978], ["Mo", 3.676, 9.032, 4.123], ["Mo", 10.536, 9.762, 4.239], ["Mo", 7.863, 10.485, 4.33], ["Mo", 5.212, 11.2, 4.478], ["Mo", 8.865, 0.563, 4.667], ["Mo", 6.275, 1.298, 4.797], ["Mo", 3.665, 2.059, 4.9], ["Mo", 1.013, 2.772, 4.964], ["Mo", 7.794, 3.498, 5.263], ["Mo", 5.26, 4.218, 5.386], ["Mo", 9.469, 5.699, 5.527], ["Mo", 2.686, 5.0, 5.533], ["Mo", 6.805, 6.408, 6.032], ["Mo", 8.495, 8.543, 6.092], ["Mo", 4.242, 7.139, 6.151], ["Mo", 11.142, 7.89, 6.211], ["Mo", 5.712, 9.297, 6.413], ["Mo", 3.056, 10.112, 6.732], ["Mo", 4.166, 0.108, 6.765], ["Mo", 9.895, 10.719, 6.767], ["Mo", 1.545, 0.955, 6.787], ["Mo", 8.186, 1.607, 7.145], ["Mo", 9.948, 3.851, 7.247], ["Mo", 2.985, 3.2, 7.346], ["Mo", 5.658, 2.159, 7.35], ["Mo", 9.163, 6.436, 7.922], ["Mo", 5.089, 4.664, 8.02], ["Mo", 2.602, 6.148, 8.276], ["Mo", 7.537, 8.75, 8.338], ["Mo", 5.383, 10.684, 8.661], ["Mo", 10.316, 8.773, 8.697], ["Mo", 7.677, 4.209, 8.819], ["Mo", 0.545, 1.837, 8.956], ["Mo", 3.495, 8.61, 8.96], ["Mo", 5.663, 6.837, 8.986], ["Mo", 8.359, 11.124, 9.208], ["Mo", 3.158, 1.864, 9.457], ["Mo", 10.987, 11.198, 9.657], ["Mo", 10.362, 4.39, 9.789], ["Mo", 5.702, 2.22, 10.09], ["Mo", 8.219, 6.725, 10.143], ["Mo", 3.546, 4.511, 10.315], ["Mo", 6.139, 9.025, 10.45], ["Mo", 10.869, 6.866, 10.636], ["Mo", 4.033, 11.294, 10.71], ["Mo", 8.247, 2.323, 10.836], ["Mo", 6.148, 4.681, 11.029], ["Mo", 8.837, 9.212, 11.048], ["Mo", 4.029, 6.983, 11.285], ["Mo", 3.562, 0.137, 11.368], ["Mo", 11.42, 9.308, 11.625], ["Mo", 1.485, 2.485, 11.651], ["Mo", 8.77, 4.788, 11.878], ["Mo", 6.206, 0.296, 12.023], ["Mo", 6.662, 7.125, 12.18], ["Mo", 4.096, 2.638, 12.298], ["Mo", 4.562, 9.44, 12.479], ["Mo", 1.982, 4.959, 12.579], ["Mo", 8.782, 0.438, 12.746], ["Mo", 9.341, 7.291, 12.899], ["Mo", 6.69, 2.775, 13.02], ["Mo", 7.244, 9.624, 13.225], ["Mo", 4.58, 5.098, 13.263], ["Mo", 1.982, 0.592, 13.51], ["Mo", 2.487, 7.419, 13.564], ["Mo", 9.313, 2.915, 13.756], ["Mo", 9.86, 9.761, 13.909], ["Mo", 7.206, 5.236, 14.025], ["Mo", 4.604, 0.736, 14.214], ["Mo", 5.106, 7.561, 14.32], ["Mo", 2.501, 3.068, 14.499], ["Mo", 3.01, 9.894, 14.624], ["Mo", 9.844, 5.389, 14.759], ["Mo", 7.221, 0.876, 14.933], ["Mo", 7.746, 7.717, 15.069], ["Mo", 5.118, 3.209, 15.201], ["Mo", 5.64, 10.048, 15.37], ["Mo", 3.015, 5.535, 15.487], ["Mo", 0.39, 1.022, 15.659], ["Mo", 10.373, 7.862, 15.793], ["Mo", 7.742, 3.349, 15.94], ["Mo", 8.279, 10.198, 16.108], ["Mo", 5.631, 5.674, 16.205]], "upper_crystal": {"fills_the_heights_above_A": 16.305, "vectors_A": [[-9.4523, 0.0, 0.0], [-3.1508, -11.3603, 0.0], [-2.6257, -4.515, 0.1456]], "atoms_A": [["Mo", 3.017, 1.164, 16.378]]}}, "run_times": ["r²SCAN relaxation of the bulk, in our DFT code (1 atoms): 6 s on 16 vCPUs (AMD EPYC).", "search for the boundary's low forms, on the learned potentials NEP89, PET-MAD-XS and PET-MAD, 3 runs: 1,847 to 1,880 s each on 32 vCPUs (AMD EPYC, Intel Xeon).", "r²SCAN relaxation of a form of the boundary, in our DFT code, 5 runs (204 to 221 atoms): 19 to 35 s each on one H100.", "r²SCAN single points of the grains' perfect crystals, in our DFT code, 2 runs (1 atoms): 8 to 12 s each on one H100.", "r²SCAN single point of the bicrystal, in our DFT code, 2 runs (204 to 221 atoms): 115 to 129 s each on one H100.", "PBEsol relaxation of the bulk, in our DFT code (1 atoms): 7 s on 16 vCPUs (AMD EPYC).", "PBEsol single point of the bicrystal, in our DFT code (221 atoms): 72 s on one H100.", "PBEsol single points of the grains' perfect crystals, in our DFT code (1 atoms): 11 s on one H100.", "RPBE relaxation of the bulk, in our DFT code (1 atoms): 9 s on 16 vCPUs (AMD EPYC).", "RPBE single point of the bicrystal, in our DFT code (221 atoms): 74 s on one H100.", "RPBE single points of the grains' perfect crystals, in our DFT code (1 atoms): 11 s on one H100.", "r²SCAN transmission in our DFT code, 2 runs (309 to 317 atoms): 246 to 254 s each on one H100.", "PBEsol transmission in our DFT code (317 atoms): 203 s on one H100.", "LAK transmission in our DFT code (317 atoms): 341 s on one H100."]}